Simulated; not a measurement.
{"material": "amorphous Hf₀.₆La₀.₄O₁.₅₄N₀.₁₇ on GaN", "family": "amorphous insulators on GaN and silicon carbide", "design": {"channel": "GaN", "host": "Hf", "guest": "La", "share": 0.4, "nitrogen": 0.1}, "what": "one periodic stack of amorphous Hf₀.₆La₀.₄O₁.₅₄N₀.₁₇ and GaN(0001), with two interfaces", "formula": "Ga120Hf22La15H18N127O65", "method": "Quenched from the melt with the learned potential PET-MAD, and partly relaxed in r²SCAN with the channel's inner planes held. The barriers use this stack's line-up, HSE06 edges for the channel, and dielectric-dependent PBE0 edges for the vibrating glass. The channel is two mirrored halves, whose backs are capped with hydrogen and face each other across a gap.", "check_against_measurements": {"summary": "Barriers for holes were compared with 18 photoemission values from three groups, mostly of simple oxides on GaN. A change of insulator within one group's values was 0.63 eV off, against 1.03 eV for predicting no change, but among the metal oxides alone it was hardly better than predicting no change. Barriers for electrons failed the same check (1.6 eV off, no better than no change), and oxynitrides, the interface's own dipole and the other properties are unchecked.", "properties": {"barrier for holes": {"bar": "missed, with an error in a change of 0.63 eV, where 0.5 was allowed and predicting no change gives 1.03", "least_change_taken_as_resolved": "0.65 eV"}}, "failed": {"barrier for electrons": "an error in a change of 1.63 eV, against a bar of 0.50 and 1.60 for predicting no change"}}, "known_limit": "Against 12 measured cases on GaN and SiC, ten of this method's conduction edges were within about 0.8 eV, as often high as low. MgO's was about 3 eV too low, and that of an oxide of Al and Ti 1.5 eV too high. So a change in the barrier for electrons between insulators was no better than predicting none.", "caveats": ["By our own rule, a cell is partly crystallised if its cations' strongest Bragg peak is over half a perfect crystal's. Glassy ones have 0.15 to 0.4 of it, and some lie between.", "The hybrid's gaps of these glasses can miss those of real films by about 2 eV either way. Silica's is 9.9 eV against a measured 8.9 (Afanas'ev and Stesmans, 2000), and MgO's barriers on GaN are 2.3 eV for holes and 0.1 for electrons, against a measured 1.2 and 2.8 (Supardan and colleagues, 2019)."], "against_photoemission": "This very pair wasn't compared. In the check's HfO₂ on GaN, the barrier for holes is 0.31 eV above the median of 2 series of measurements (whose values span 1.3 eV). Nitrogen moves the valence edge, and this design may miss by another amount.", "quench_ps": 13.8, "partly_crystallised": false, "strongest_bragg_peak_of_the_cations": 0.275, "barriers_ev": {"electrons": 1.57, "holes": 0.117}, "r2scan_gap_at_one_k_point_ev": 1.839, "largest_force_left_ev_angstrom": 0.052, "structure_from_learned_potential": {"lattice_angstrom": [[9.567, 5.524, 0.0], [-9.567, 5.524, 0.0], [0.0, 0.0, 45.303]], "sites_fractional": [["Ga", 0.997, 0.4967, 0.6186], ["Ga", 0.1652, 0.8329, 0.6209], ["Ga", 0.9838, 0.9871, 0.6201], ["Ga", 0.1532, 0.3224, 0.6202], ["Ga", 0.3288, 0.6697, 0.6201], ["Ga", 0.3292, 0.1654, 0.6176], ["Ga", 0.4856, 0.4928, 0.6176], ["Ga", 0.6559, 0.8202, 0.6188], ["Ga", 0.4968, 0.0036, 0.619], ["Ga", 0.6659, 0.332, 0.6179], ["Ga", 0.8203, 0.6567, 0.6211], ["Ga", 0.8197, 0.1507, 0.6173], ["N", 0.1626, 0.6663, 0.6053], ["N", 0.328, 0.9978, 0.6049], ["N", 0.1555, 0.1564, 0.6061], ["N", 0.3183, 0.4957, 0.6056], ["N", 0.4964, 0.8342, 0.606], ["N", 0.4969, 0.3315, 0.6045], ["N", 0.6577, 0.6571, 0.6044], ["N", 0.8228, 0.9871, 0.604], ["N", 0.6615, 0.1639, 0.6039], ["N", 0.8311, 0.4989, 0.6052], ["N", 0.9923, 0.8245, 0.6074], ["N", 0.9881, 0.3234, 0.6056], ["Ga", 0.1665, 0.6671, 0.5622], ["Ga", 0.3325, 0.9993, 0.5618], ["Ga", 0.1648, 0.1653, 0.5623], ["Ga", 0.3308, 0.4997, 0.5622], ["Ga", 0.4997, 0.8336, 0.5622], ["Ga", 0.5001, 0.3334, 0.5615], ["Ga", 0.6664, 0.6657, 0.5617], ["Ga", 0.8325, 0.9982, 0.5613], ["Ga", 0.6659, 0.1663, 0.5612], ["Ga", 0.8334, 0.5005, 0.562], ["Ga", 0.9992, 0.8319, 0.563], ["Ga", 0.9988, 0.3323, 0.5621], ["N", 0.0, 0.5, 0.5479], ["N", 0.1667, 0.8333, 0.5479], ["N", 0.0, 0.0, 0.5479], ["N", 0.1667, 0.3333, 0.5479], ["N", 0.3333, 0.6667, 0.5479], ["N", 0.3333, 0.1667, 0.5479], ["N", 0.5, 0.5, 0.5479], ["N", 0.6667, 0.8333, 0.5479], ["N", 0.5, 0.0, 0.5479], ["N", 0.6667, 0.3333, 0.5479], ["N", 0.8333, 0.6667, 0.5479], ["N", 0.8333, 0.1667, 0.5479], ["Ga", 0.0, 0.5, 0.5047], ["Ga", 0.1667, 0.8333, 0.5047], ["Ga", 0.0, 0.0, 0.5047], ["Ga", 0.1667, 0.3333, 0.5047], ["Ga", 0.3333, 0.6667, 0.5047], ["Ga", 0.3333, 0.1667, 0.5047], ["Ga", 0.5, 0.5, 0.5047], ["Ga", 0.6667, 0.8333, 0.5047], ["Ga", 0.5, 0.0, 0.5047], ["Ga", 0.6667, 0.3333, 0.5047], ["Ga", 0.8333, 0.6667, 0.5047], ["Ga", 0.8333, 0.1667, 0.5047], ["N", 0.1667, 0.6667, 0.4905], ["N", 0.3333, 1.0, 0.4905], ["N", 0.1667, 0.1667, 0.4905], ["N", 0.3333, 0.5, 0.4905], ["N", 0.5, 0.8333, 0.4905], ["N", 0.5, 0.3333, 0.4905], ["N", 0.6667, 0.6667, 0.4905], ["N", 0.8333, 1.0, 0.4905], ["N", 0.6667, 0.1667, 0.4905], ["N", 0.8333, 0.5, 0.4905], ["N", 0.0, 0.8333, 0.4905], ["N", 1.0, 0.3333, 0.4905], ["Ga", 0.1667, 0.6667, 0.4473], ["Ga", 0.3333, 1.0, 0.4473], ["Ga", 0.1667, 0.1667, 0.4473], ["Ga", 0.3333, 0.5, 0.4473], ["Ga", 0.5, 0.8333, 0.4473], ["Ga", 0.5, 0.3333, 0.4473], ["Ga", 0.6667, 0.6667, 0.4473], ["Ga", 0.8333, 1.0, 0.4473], ["Ga", 0.6667, 0.1667, 0.4473], ["Ga", 0.8333, 0.5, 0.4473], ["Ga", 0.0, 0.8333, 0.4473], ["Ga", 1.0, 0.3333, 0.4473], ["N", 0.0, 0.5, 0.4332], ["N", 0.1667, 0.8333, 0.4332], ["N", 0.0, 0.0, 0.4332], ["N", 0.1667, 0.3333, 0.4332], ["N", 0.3333, 0.6667, 0.4332], ["N", 0.3333, 0.1667, 0.4332], ["N", 0.5, 0.5, 0.4332], ["N", 0.6667, 0.8333, 0.4332], ["N", 0.5, 0.0, 0.4332], ["N", 0.6667, 0.3333, 0.4332], ["N", 0.8333, 0.6667, 0.4332], ["N", 0.8333, 0.1667, 0.4332], ["Ga", 0.0, 0.5, 0.39], ["Ga", 0.1667, 0.8333, 0.39], ["Ga", 0.0, 0.0, 0.39], ["Ga", 0.1667, 0.3333, 0.39], ["Ga", 0.3333, 0.6667, 0.39], ["Ga", 0.3333, 0.1667, 0.39], ["Ga", 0.5, 0.5, 0.39], ["Ga", 0.6667, 0.8333, 0.39], ["Ga", 0.5, 0.0, 0.39], ["Ga", 0.6667, 0.3333, 0.39], ["Ga", 0.8333, 0.6667, 0.39], ["Ga", 0.8333, 0.1667, 0.39], ["N", 0.1667, 0.6667, 0.3759], ["N", 0.3333, 1.0, 0.3759], ["N", 0.1667, 0.1667, 0.3759], ["N", 0.3333, 0.5, 0.3759], ["N", 0.5, 0.8333, 0.3759], ["N", 0.5, 0.3333, 0.3759], ["N", 0.6667, 0.6667, 0.3759], ["N", 0.8333, 1.0, 0.3759], ["N", 0.6667, 0.1667, 0.3759], ["N", 0.8333, 0.5, 0.3759], ["N", 0.0, 0.8333, 0.3759], ["N", 1.0, 0.3333, 0.3759], ["H", 0.3333, 1.0, 0.3534], ["H", 0.1667, 0.1667, 0.3534], ["H", 0.3333, 0.5, 0.3534], ["H", 0.5, 0.8333, 0.3534], ["H", 0.6667, 0.6667, 0.3534], ["H", 0.6667, 0.1667, 0.3534], ["H", 0.8333, 0.5, 0.3534], ["H", 0.0, 0.8333, 0.3534], ["H", 1.0, 0.3333, 0.3534], ["Ga", 0.0068, 0.504, 0.9975], ["Ga", 0.1688, 0.836, 0.9992], ["Ga", 0.0095, 0.0061, 0.9988], ["Ga", 0.1686, 0.3343, 0.0004], ["Ga", 0.3366, 0.6701, 0.998], ["Ga", 0.3435, 0.1665, 0.003], ["Ga", 0.4984, 0.4997, 0.9999], ["Ga", 0.6712, 0.837, 0.0082], ["Ga", 0.5008, 0.0038, 0.9977], ["Ga", 0.6719, 0.3404, 0.0029], ["Ga", 0.8396, 0.6725, 0.9991], ["Ga", 0.8295, 0.1715, 0.9977], ["N", 0.1711, 0.6697, 0.0135], ["N", 0.3353, 0.9944, 0.0151], ["N", 0.1733, 0.1692, 0.0146], ["N", 0.3353, 0.5044, 0.0135], ["N", 0.5033, 0.8372, 0.0136], ["N", 0.5058, 0.3408, 0.0159], ["N", 0.6694, 0.6677, 0.0138], ["N", 0.8392, 0.007, 0.0125], ["N", 0.6651, 0.1685, 0.0143], ["N", 0.8425, 0.5084, 0.0138], ["N", 0.0021, 0.8369, 0.0139], ["N", 0.999, 0.3335, 0.0131], ["Ga", 0.1668, 0.6668, 0.0565], ["Ga", 0.3334, 0.9983, 0.0576], ["Ga", 0.1676, 0.1671, 0.0574], ["Ga", 0.3334, 0.5008, 0.0569], ["Ga", 0.4977, 0.8337, 0.0577], ["Ga", 0.5007, 0.3343, 0.0582], ["Ga", 0.6671, 0.6645, 0.058], ["Ga", 0.8369, 0.0038, 0.0576], ["Ga", 0.6662, 0.1661, 0.0572], ["Ga", 0.836, 0.5018, 0.0571], ["Ga", 0.0008, 0.8338, 0.057], ["Ga", 0.9998, 0.334, 0.0565], ["N", 0.0, 0.5, 0.0715], ["N", 0.1667, 0.8333, 0.0715], ["N", 0.0, 0.0, 0.0715], ["N", 0.1667, 0.3333, 0.0715], ["N", 0.3333, 0.6667, 0.0715], ["N", 0.3333, 0.1667, 0.0715], ["N", 0.5, 0.5, 0.0715], ["N", 0.6667, 0.8333, 0.0715], ["N", 0.5, 0.0, 0.0715], ["N", 0.6667, 0.3333, 0.0715], ["N", 0.8333, 0.6667, 0.0715], ["N", 0.8333, 0.1667, 0.0715], ["Ga", 0.0, 0.5, 0.1147], ["Ga", 0.1667, 0.8333, 0.1147], ["Ga", 0.0, 0.0, 0.1147], ["Ga", 0.1667, 0.3333, 0.1147], ["Ga", 0.3333, 0.6667, 0.1147], ["Ga", 0.3333, 0.1667, 0.1147], ["Ga", 0.5, 0.5, 0.1147], ["Ga", 0.6667, 0.8333, 0.1147], ["Ga", 0.5, 0.0, 0.1147], ["Ga", 0.6667, 0.3333, 0.1147], ["Ga", 0.8333, 0.6667, 0.1147], ["Ga", 0.8333, 0.1667, 0.1147], ["N", 0.1667, 0.6667, 0.1288], ["N", 0.3333, 1.0, 0.1288], ["N", 0.1667, 0.1667, 0.1288], ["N", 0.3333, 0.5, 0.1288], ["N", 0.5, 0.8333, 0.1288], ["N", 0.5, 0.3333, 0.1288], ["N", 0.6667, 0.6667, 0.1288], ["N", 0.8333, 1.0, 0.1288], ["N", 0.6667, 0.1667, 0.1288], ["N", 0.8333, 0.5, 0.1288], ["N", 0.0, 0.8333, 0.1288], ["N", 1.0, 0.3333, 0.1288], ["Ga", 0.1667, 0.6667, 0.172], ["Ga", 0.3333, 1.0, 0.172], ["Ga", 0.1667, 0.1667, 0.172], ["Ga", 0.3333, 0.5, 0.172], ["Ga", 0.5, 0.8333, 0.172], ["Ga", 0.5, 0.3333, 0.172], ["Ga", 0.6667, 0.6667, 0.172], ["Ga", 0.8333, 1.0, 0.172], ["Ga", 0.6667, 0.1667, 0.172], ["Ga", 0.8333, 0.5, 0.172], ["Ga", 0.0, 0.8333, 0.172], ["Ga", 1.0, 0.3333, 0.172], ["N", 0.0, 0.5, 0.1861], ["N", 0.1667, 0.8333, 0.1861], ["N", 0.0, 0.0, 0.1861], ["N", 0.1667, 0.3333, 0.1861], ["N", 0.3333, 0.6667, 0.1861], ["N", 0.3333, 0.1667, 0.1861], ["N", 0.5, 0.5, 0.1861], ["N", 0.6667, 0.8333, 0.1861], ["N", 0.5, 0.0, 0.1861], ["N", 0.6667, 0.3333, 0.1861], ["N", 0.8333, 0.6667, 0.1861], ["N", 0.8333, 0.1667, 0.1861], ["Ga", 0.0, 0.5, 0.2293], ["Ga", 0.1667, 0.8333, 0.2293], ["Ga", 0.0, 0.0, 0.2293], ["Ga", 0.1667, 0.3333, 0.2293], ["Ga", 0.3333, 0.6667, 0.2293], ["Ga", 0.3333, 0.1667, 0.2293], ["Ga", 0.5, 0.5, 0.2293], ["Ga", 0.6667, 0.8333, 0.2293], ["Ga", 0.5, 0.0, 0.2293], ["Ga", 0.6667, 0.3333, 0.2293], ["Ga", 0.8333, 0.6667, 0.2293], ["Ga", 0.8333, 0.1667, 0.2293], ["N", 0.1667, 0.6667, 0.2434], ["N", 0.3333, 1.0, 0.2434], ["N", 0.1667, 0.1667, 0.2434], ["N", 0.3333, 0.5, 0.2434], ["N", 0.5, 0.8333, 0.2434], ["N", 0.5, 0.3333, 0.2434], ["N", 0.6667, 0.6667, 0.2434], ["N", 0.8333, 1.0, 0.2434], ["N", 0.6667, 0.1667, 0.2434], ["N", 0.8333, 0.5, 0.2434], ["N", 0.0, 0.8333, 0.2434], ["N", 1.0, 0.3333, 0.2434], ["H", 0.3333, 1.0, 0.266], ["H", 0.1667, 0.1667, 0.266], ["H", 0.3333, 0.5, 0.266], ["H", 0.5, 0.8333, 0.266], ["H", 0.6667, 0.6667, 0.266], ["H", 0.6667, 0.1667, 0.266], ["H", 0.8333, 0.5, 0.266], ["H", 0.0, 0.8333, 0.266], ["H", 1.0, 0.3333, 0.266], ["O", 0.7009, 0.3678, 0.9621], ["La", 0.8592, 0.2908, 0.6865], ["O", 0.1692, 0.3188, 0.9604], ["O", 0.8559, 0.8396, 0.9005], ["O", 0.3845, 0.6703, 0.7724], ["O", 0.8897, 0.1005, 0.8905], ["O", 0.8043, 0.1801, 0.9574], ["La", 0.0319, 0.1617, 0.7558], ["Hf", 0.0051, 0.7539, 0.8207], ["O", 0.6768, 0.3184, 0.6584], ["La", 0.4762, 0.352, 0.8732], ["La", 0.9923, 0.517, 0.7661], ["Hf", 0.3814, 0.9534, 0.8694], ["O", 0.8292, 0.6802, 0.9568], ["O", 0.0436, 0.7152, 0.9085], ["N", 0.5294, 0.423, 0.8219], ["O", 0.1266, 0.0171, 0.9023], ["O", 0.9091, 0.1035, 0.711], ["O", 0.2308, 0.7705, 0.7203], ["O", 0.0097, 0.4979, 0.6592], ["O", 0.8963, 0.9198, 0.775], ["Hf", 0.7222, 0.4502, 0.8151], ["O", 0.99, 0.315, 0.7797], ["La", 0.3236, 0.1833, 0.8051], ["O", 0.3893, 0.1616, 0.965], ["O", 0.1429, 0.5244, 0.9034], ["O", 0.3353, 0.7061, 0.6612], ["La", 0.555, 0.8473, 0.924], ["Hf", 0.3687, 0.8701, 0.6872], ["O", 0.4837, 0.9457, 0.8354], ["Hf", 0.3937, 0.413, 0.7448], ["N", 0.3494, 0.7834, 0.8978], ["La", 0.2265, 0.4941, 0.6885], ["O", 0.1502, 0.8251, 0.9583], ["N", 0.297, 0.3794, 0.7849], ["O", 0.4467, 0.5854, 0.7152], ["O", 0.5838, 0.0593, 0.8949], ["Hf", 0.9997, 0.8481, 0.9311], ["La", 0.3081, 0.7736, 0.8065], ["Hf", 0.78, 0.9031, 0.8113], ["Hf", 0.772, 0.1689, 0.867], ["O", 0.7267, 0.778, 0.7179], ["O", 0.6448, 0.7788, 0.6596], ["O", 0.8446, 0.6436, 0.7885], ["O", 0.5488, 0.8858, 0.7089], ["O", 0.509, 0.499, 0.959], ["O", 0.5317, 0.2955, 0.9182], ["O", 0.1923, 0.0811, 0.7621], ["La", 0.2714, 0.2134, 0.9353], ["O", 0.6538, 0.2294, 0.7152], ["O", 0.6295, 0.7241, 0.8285], ["Hf", 0.7293, 0.7073, 0.87], ["O", 0.7966, 0.306, 0.9066], ["O", 0.2202, 0.3046, 0.7204], ["O", 0.0255, 0.4641, 0.7174], ["Hf", 0.1895, 0.6866, 0.9329], ["O", 0.5277, 0.007, 0.9571], ["Hf", 0.6577, 0.3728, 0.7413], ["La", 0.9319, 0.5188, 0.8794], ["O", 0.6491, 0.9116, 0.7759], ["O", 0.4563, 0.4958, 0.6575], ["O", 0.3549, 0.7022, 0.9576], ["O", 0.034, 0.5763, 0.8194], ["La", 0.6425, 0.1101, 0.7957], ["O", 0.3243, 0.5698, 0.8365], ["O", 0.9633, 0.3383, 0.8632], ["La", 0.0003, 0.6701, 0.6898], ["O", 0.714, 0.5429, 0.8954], ["N", 0.9142, 0.8723, 0.84], ["O", 0.9411, 0.9636, 0.6616], ["N", 0.7984, 0.079, 0.8288], ["O", 0.3425, 0.1902, 0.6584], ["Hf", 0.663, 0.4993, 0.9385], ["O", 0.7725, 0.0896, 0.657], ["O", 0.8202, 0.5661, 0.7299], ["N", 0.544, 0.6697, 0.8899], ["Hf", 0.5045, 0.2087, 0.6828], ["O", 0.8315, 0.6075, 0.8456], ["La", 0.0949, 0.3492, 0.8249], ["O", 0.1379, 0.1708, 0.8397], ["Hf", 0.849, 0.7504, 0.7503], ["O", 0.5844, 0.6062, 0.7649], ["O", 0.1247, 0.2928, 0.6607], ["O", 0.2945, 0.3849, 0.8924], ["Hf", 0.234, 0.9356, 0.7476], ["O", 0.349, 0.0438, 0.7089], ["Hf", 0.3364, 0.5822, 0.8817], ["La", 0.1449, 0.1096, 0.687], ["O", 0.0414, 0.5152, 0.9573], ["O", 0.0237, 0.8524, 0.7262], ["Hf", 0.6093, 0.5973, 0.6842], ["O", 0.5401, 0.4009, 0.7057], ["O", 0.7048, 0.2916, 0.8415], ["O", 0.1831, 0.8456, 0.6621], ["O", 0.4876, 0.0345, 0.6599], ["Hf", 0.6336, 0.1934, 0.9349], ["Hf", 0.0067, 0.0309, 0.8703], ["Hf", 0.4643, 0.5551, 0.8053], ["O", 0.0293, 0.0062, 0.9585], ["Hf", 0.7696, 0.9472, 0.6848], ["O", 0.1182, 0.7899, 0.7806], ["Hf", 0.5447, 0.7646, 0.7442], ["La", 0.004, 0.3049, 0.9274], ["N", 0.7457, 0.3536, 0.7785], ["O", 0.4706, 0.2953, 0.7594], ["O", 0.1937, 0.8453, 0.8433], ["O", 0.3818, 0.1294, 0.8587], ["O", 0.787, 0.628, 0.6626], ["O", 0.3917, 0.9925, 0.7774]]}, "structure_after_r2scan": {"lattice_angstrom": [[9.567, 5.524, 0.0], [-9.567, 5.524, 0.0], [0.0, 0.0, 45.303]], "sites_fractional": [["Ga", 0.9989, 0.4982, 0.6186], ["Ga", 0.1673, 0.8354, 0.6207], ["Ga", 0.9858, 0.9882, 0.6204], ["Ga", 0.1548, 0.3231, 0.6207], ["Ga", 0.3303, 0.6713, 0.6201], ["Ga", 0.3326, 0.1673, 0.6182], ["Ga", 0.4883, 0.4949, 0.6181], ["Ga", 0.6583, 0.8218, 0.6191], ["Ga", 0.499, 0.0047, 0.6191], ["Ga", 0.6684, 0.333, 0.6179], ["Ga", 0.8229, 0.6581, 0.621], ["Ga", 0.8207, 0.1511, 0.6176], ["N", 0.1646, 0.6682, 0.6052], ["N", 0.3307, 0.9999, 0.6048], ["N", 0.1583, 0.1577, 0.6064], ["N", 0.3201, 0.4969, 0.6059], ["N", 0.4983, 0.8351, 0.6059], ["N", 0.4992, 0.3334, 0.6047], ["N", 0.6597, 0.6584, 0.6044], ["N", 0.8249, 0.9883, 0.6041], ["N", 0.6633, 0.1645, 0.6037], ["N", 0.833, 0.5, 0.6049], ["N", 0.994, 0.8261, 0.607], ["N", 0.9896, 0.324, 0.6057], ["Ga", 0.1668, 0.6674, 0.5623], ["Ga", 0.3328, 0.9997, 0.562], ["Ga", 0.1652, 0.1653, 0.5626], ["Ga", 0.3309, 0.4998, 0.5625], ["Ga", 0.5, 0.8338, 0.5624], ["Ga", 0.5003, 0.3337, 0.5618], ["Ga", 0.6665, 0.6657, 0.5619], ["Ga", 0.8326, 0.9983, 0.5616], ["Ga", 0.6661, 0.1663, 0.5614], ["Ga", 0.8336, 0.5007, 0.5621], ["Ga", 0.9992, 0.832, 0.5631], ["Ga", 0.9989, 0.3322, 0.5624], ["N", 0.0, 0.5, 0.5479], ["N", 0.1667, 0.8333, 0.5479], ["N", 0.0, 0.0, 0.5479], ["N", 0.1667, 0.3333, 0.5479], ["N", 0.3333, 0.6667, 0.5479], ["N", 0.3333, 0.1667, 0.5479], ["N", 0.5, 0.5, 0.5479], ["N", 0.6667, 0.8333, 0.5479], ["N", 0.5, 0.0, 0.5479], ["N", 0.6667, 0.3333, 0.5479], ["N", 0.8333, 0.6667, 0.5479], ["N", 0.8333, 0.1667, 0.5479], ["Ga", 0.0, 0.5, 0.5047], ["Ga", 0.1667, 0.8333, 0.5047], ["Ga", 0.0, 0.0, 0.5047], ["Ga", 0.1667, 0.3333, 0.5047], ["Ga", 0.3333, 0.6667, 0.5047], ["Ga", 0.3333, 0.1667, 0.5047], ["Ga", 0.5, 0.5, 0.5047], ["Ga", 0.6667, 0.8333, 0.5047], ["Ga", 0.5, 0.0, 0.5047], ["Ga", 0.6667, 0.3333, 0.5047], ["Ga", 0.8333, 0.6667, 0.5047], ["Ga", 0.8333, 0.1667, 0.5047], ["N", 0.1667, 0.6667, 0.4905], ["N", 0.3333, 1.0, 0.4905], ["N", 0.1667, 0.1667, 0.4905], ["N", 0.3333, 0.5, 0.4905], ["N", 0.5, 0.8333, 0.4905], ["N", 0.5, 0.3333, 0.4905], ["N", 0.6667, 0.6667, 0.4905], ["N", 0.8333, 1.0, 0.4905], ["N", 0.6667, 0.1667, 0.4905], ["N", 0.8333, 0.5, 0.4905], ["N", 0.0, 0.8333, 0.4905], ["N", 1.0, 0.3333, 0.4905], ["Ga", 0.1667, 0.6667, 0.4473], ["Ga", 0.3333, 1.0, 0.4473], ["Ga", 0.1667, 0.1667, 0.4473], ["Ga", 0.3333, 0.5, 0.4473], ["Ga", 0.5, 0.8333, 0.4473], ["Ga", 0.5, 0.3333, 0.4473], ["Ga", 0.6667, 0.6667, 0.4473], ["Ga", 0.8333, 1.0, 0.4473], ["Ga", 0.6667, 0.1667, 0.4473], ["Ga", 0.8333, 0.5, 0.4473], ["Ga", 0.0, 0.8333, 0.4473], ["Ga", 1.0, 0.3333, 0.4473], ["N", 0.0, 0.5, 0.4332], ["N", 0.1667, 0.8333, 0.4332], ["N", 0.0, 0.0, 0.4332], ["N", 0.1667, 0.3333, 0.4332], ["N", 0.3333, 0.6667, 0.4332], ["N", 0.3333, 0.1667, 0.4332], ["N", 0.5, 0.5, 0.4332], ["N", 0.6667, 0.8333, 0.4332], ["N", 0.5, 0.0, 0.4332], ["N", 0.6667, 0.3333, 0.4332], ["N", 0.8333, 0.6667, 0.4332], ["N", 0.8333, 0.1667, 0.4332], ["Ga", 0.0, 0.5, 0.39], ["Ga", 0.1667, 0.8333, 0.39], ["Ga", 0.0, 0.0, 0.39], ["Ga", 0.1667, 0.3333, 0.39], ["Ga", 0.3333, 0.6667, 0.39], ["Ga", 0.3333, 0.1667, 0.39], ["Ga", 0.5, 0.5, 0.39], ["Ga", 0.6667, 0.8333, 0.39], ["Ga", 0.5, 0.0, 0.39], ["Ga", 0.6667, 0.3333, 0.39], ["Ga", 0.8333, 0.6667, 0.39], ["Ga", 0.8333, 0.1667, 0.39], ["N", 0.1667, 0.6667, 0.3759], ["N", 0.3333, 1.0, 0.3759], ["N", 0.1667, 0.1667, 0.3759], ["N", 0.3333, 0.5, 0.3759], ["N", 0.5, 0.8333, 0.3759], ["N", 0.5, 0.3333, 0.3759], ["N", 0.6667, 0.6667, 0.3759], ["N", 0.8333, 1.0, 0.3759], ["N", 0.6667, 0.1667, 0.3759], ["N", 0.8333, 0.5, 0.3759], ["N", 0.0, 0.8333, 0.3759], ["N", 1.0, 0.3333, 0.3759], ["H", 0.3333, 1.0, 0.3534], ["H", 0.1667, 0.1667, 0.3534], ["H", 0.3333, 0.5, 0.3534], ["H", 0.5, 0.8333, 0.3534], ["H", 0.6667, 0.6667, 0.3534], ["H", 0.6667, 0.1667, 0.3534], ["H", 0.8333, 0.5, 0.3534], ["H", 0.0, 0.8333, 0.3534], ["H", 1.0, 0.3333, 0.3534], ["Ga", 0.0094, 0.5055, 0.9972], ["Ga", 0.1709, 0.8371, 0.9992], ["Ga", 0.0114, 0.0067, 0.9987], ["Ga", 0.1701, 0.3351, 0.0002], ["Ga", 0.3384, 0.6716, 0.9982], ["Ga", 0.3446, 0.1675, 0.0031], ["Ga", 0.5003, 0.5006, 0.9997], ["Ga", 0.6725, 0.8381, 0.008], ["Ga", 0.5034, 0.0058, 0.9977], ["Ga", 0.6739, 0.3414, 0.0026], ["Ga", 0.8417, 0.6736, 0.9988], ["Ga", 0.8327, 0.1737, 0.9974], ["N", 0.173, 0.6711, 0.0136], ["N", 0.3375, 0.9958, 0.0152], ["N", 0.1747, 0.17, 0.0148], ["N", 0.3373, 0.5054, 0.0135], ["N", 0.5052, 0.8389, 0.0139], ["N", 0.508, 0.3418, 0.0159], ["N", 0.6714, 0.669, 0.0138], ["N", 0.8411, 0.008, 0.0124], ["N", 0.6682, 0.1704, 0.0143], ["N", 0.8447, 0.5097, 0.0138], ["N", 0.004, 0.8376, 0.0139], ["N", 0.0014, 0.3352, 0.0133], ["Ga", 0.167, 0.667, 0.0564], ["Ga", 0.3336, 0.9982, 0.0575], ["Ga", 0.1677, 0.1673, 0.0573], ["Ga", 0.3335, 0.5009, 0.0567], ["Ga", 0.4979, 0.834, 0.0575], ["Ga", 0.5011, 0.3345, 0.0581], ["Ga", 0.6673, 0.6646, 0.0577], ["Ga", 0.8372, 0.0041, 0.0573], ["Ga", 0.6664, 0.1664, 0.057], ["Ga", 0.8363, 0.502, 0.0568], ["Ga", 0.0009, 0.8338, 0.0568], ["Ga", 1.0, 0.3342, 0.0563], ["N", 0.0, 0.5, 0.0715], ["N", 0.1667, 0.8333, 0.0715], ["N", 0.0, 0.0, 0.0715], ["N", 0.1667, 0.3333, 0.0715], ["N", 0.3333, 0.6667, 0.0715], ["N", 0.3333, 0.1667, 0.0715], ["N", 0.5, 0.5, 0.0715], ["N", 0.6667, 0.8333, 0.0715], ["N", 0.5, 0.0, 0.0715], ["N", 0.6667, 0.3333, 0.0715], ["N", 0.8333, 0.6667, 0.0715], ["N", 0.8333, 0.1667, 0.0715], ["Ga", 0.0, 0.5, 0.1147], ["Ga", 0.1667, 0.8333, 0.1147], ["Ga", 0.0, 0.0, 0.1147], ["Ga", 0.1667, 0.3333, 0.1147], ["Ga", 0.3333, 0.6667, 0.1147], ["Ga", 0.3333, 0.1667, 0.1147], ["Ga", 0.5, 0.5, 0.1147], ["Ga", 0.6667, 0.8333, 0.1147], ["Ga", 0.5, 0.0, 0.1147], ["Ga", 0.6667, 0.3333, 0.1147], ["Ga", 0.8333, 0.6667, 0.1147], ["Ga", 0.8333, 0.1667, 0.1147], ["N", 0.1667, 0.6667, 0.1288], ["N", 0.3333, 1.0, 0.1288], ["N", 0.1667, 0.1667, 0.1288], ["N", 0.3333, 0.5, 0.1288], ["N", 0.5, 0.8333, 0.1288], ["N", 0.5, 0.3333, 0.1288], ["N", 0.6667, 0.6667, 0.1288], ["N", 0.8333, 1.0, 0.1288], ["N", 0.6667, 0.1667, 0.1288], ["N", 0.8333, 0.5, 0.1288], ["N", 0.0, 0.8333, 0.1288], ["N", 1.0, 0.3333, 0.1288], ["Ga", 0.1667, 0.6667, 0.172], ["Ga", 0.3333, 1.0, 0.172], ["Ga", 0.1667, 0.1667, 0.172], ["Ga", 0.3333, 0.5, 0.172], ["Ga", 0.5, 0.8333, 0.172], ["Ga", 0.5, 0.3333, 0.172], ["Ga", 0.6667, 0.6667, 0.172], ["Ga", 0.8333, 1.0, 0.172], ["Ga", 0.6667, 0.1667, 0.172], ["Ga", 0.8333, 0.5, 0.172], ["Ga", 0.0, 0.8333, 0.172], ["Ga", 1.0, 0.3333, 0.172], ["N", 0.0, 0.5, 0.1861], ["N", 0.1667, 0.8333, 0.1861], ["N", 0.0, 0.0, 0.1861], ["N", 0.1667, 0.3333, 0.1861], ["N", 0.3333, 0.6667, 0.1861], ["N", 0.3333, 0.1667, 0.1861], ["N", 0.5, 0.5, 0.1861], ["N", 0.6667, 0.8333, 0.1861], ["N", 0.5, 0.0, 0.1861], ["N", 0.6667, 0.3333, 0.1861], ["N", 0.8333, 0.6667, 0.1861], ["N", 0.8333, 0.1667, 0.1861], ["Ga", 0.0, 0.5, 0.2293], ["Ga", 0.1667, 0.8333, 0.2293], ["Ga", 0.0, 0.0, 0.2293], ["Ga", 0.1667, 0.3333, 0.2293], ["Ga", 0.3333, 0.6667, 0.2293], ["Ga", 0.3333, 0.1667, 0.2293], ["Ga", 0.5, 0.5, 0.2293], ["Ga", 0.6667, 0.8333, 0.2293], ["Ga", 0.5, 0.0, 0.2293], ["Ga", 0.6667, 0.3333, 0.2293], ["Ga", 0.8333, 0.6667, 0.2293], ["Ga", 0.8333, 0.1667, 0.2293], ["N", 0.1667, 0.6667, 0.2434], ["N", 0.3333, 1.0, 0.2434], ["N", 0.1667, 0.1667, 0.2434], ["N", 0.3333, 0.5, 0.2434], ["N", 0.5, 0.8333, 0.2434], ["N", 0.5, 0.3333, 0.2434], ["N", 0.6667, 0.6667, 0.2434], ["N", 0.8333, 1.0, 0.2434], ["N", 0.6667, 0.1667, 0.2434], ["N", 0.8333, 0.5, 0.2434], ["N", 0.0, 0.8333, 0.2434], ["N", 1.0, 0.3333, 0.2434], ["H", 0.3333, 1.0, 0.266], ["H", 0.1667, 0.1667, 0.266], ["H", 0.3333, 0.5, 0.266], ["H", 0.5, 0.8333, 0.266], ["H", 0.6667, 0.6667, 0.266], ["H", 0.6667, 0.1667, 0.266], ["H", 0.8333, 0.5, 0.266], ["H", 0.0, 0.8333, 0.266], ["H", 1.0, 0.3333, 0.266], ["O", 0.7064, 0.3698, 0.9622], ["La", 0.872, 0.2934, 0.6864], ["O", 0.1712, 0.3174, 0.9606], ["O", 0.863, 0.8431, 0.9], ["O", 0.3554, 0.6759, 0.7631], ["O", 0.8988, 0.1023, 0.8907], ["O", 0.8129, 0.1851, 0.9572], ["La", 0.0469, 0.1689, 0.756], ["Hf", 0.023, 0.7606, 0.8204], ["O", 0.6839, 0.3201, 0.658], ["La", 0.4783, 0.3538, 0.8742], ["La", 0.0226, 0.5296, 0.765], ["Hf", 0.3974, 0.9583, 0.8694], ["O", 0.8325, 0.6809, 0.9569], ["O", 0.0507, 0.7181, 0.9084], ["N", 0.5523, 0.428, 0.8233], ["O", 0.1345, 0.0181, 0.9024], ["O", 0.9159, 0.106, 0.7111], ["O", 0.2313, 0.7756, 0.7189], ["O", 0.0143, 0.502, 0.6589], ["O", 0.8872, 0.9314, 0.772], ["Hf", 0.7543, 0.4629, 0.8151], ["O", 0.9989, 0.3163, 0.7802], ["La", 0.3445, 0.1842, 0.806], ["O", 0.3897, 0.1616, 0.9654], ["O", 0.15, 0.5312, 0.9033], ["O", 0.3372, 0.7094, 0.661], ["La", 0.5622, 0.8484, 0.9245], ["Hf", 0.3746, 0.8747, 0.6871], ["O", 0.5132, 0.9674, 0.8366], ["Hf", 0.405, 0.4176, 0.7462], ["N", 0.3606, 0.7866, 0.8984], ["La", 0.2414, 0.4963, 0.6887], ["O", 0.1551, 0.8276, 0.9584], ["N", 0.3102, 0.3831, 0.7864], ["O", 0.4582, 0.5863, 0.7151], ["O", 0.5959, 0.0614, 0.8955], ["Hf", 0.0049, 0.8498, 0.9307], ["La", 0.3522, 0.7965, 0.8049], ["Hf", 0.7911, 0.9046, 0.8115], ["Hf", 0.7839, 0.1693, 0.8666], ["O", 0.7323, 0.78, 0.717], ["O", 0.6511, 0.783, 0.6594], ["O", 0.8626, 0.6681, 0.7877], ["O", 0.553, 0.889, 0.7085], ["O", 0.5147, 0.4999, 0.9592], ["O", 0.5371, 0.2957, 0.9187], ["O", 0.2002, 0.077, 0.7653], ["La", 0.2747, 0.2135, 0.9354], ["O", 0.6676, 0.2361, 0.7151], ["O", 0.6404, 0.7286, 0.8301], ["Hf", 0.7361, 0.7081, 0.8704], ["O", 0.8044, 0.3091, 0.9059], ["O", 0.2336, 0.3032, 0.7209], ["O", 0.039, 0.4644, 0.7172], ["Hf", 0.196, 0.6906, 0.9329], ["O", 0.5359, 0.012, 0.9576], ["Hf", 0.6746, 0.3822, 0.7408], ["La", 0.9403, 0.5217, 0.8785], ["O", 0.6223, 0.8929, 0.7802], ["O", 0.4628, 0.5016, 0.6579], ["O", 0.36, 0.7057, 0.9582], ["O", 0.0049, 0.5623, 0.82], ["La", 0.6751, 0.1295, 0.7946], ["O", 0.3383, 0.5746, 0.8367], ["O", 0.9768, 0.3394, 0.8641], ["La", 0.0105, 0.6745, 0.6896], ["O", 0.7183, 0.5416, 0.8953], ["N", 0.9326, 0.8814, 0.8385], ["O", 0.9468, 0.9662, 0.6616], ["N", 0.8206, 0.0853, 0.8282], ["O", 0.3512, 0.1943, 0.6588], ["Hf", 0.6671, 0.4991, 0.9383], ["O", 0.7773, 0.0916, 0.6572], ["O", 0.8316, 0.5786, 0.729], ["N", 0.5499, 0.6673, 0.8907], ["Hf", 0.5151, 0.2145, 0.6832], ["O", 0.8436, 0.6215, 0.8464], ["La", 0.108, 0.3482, 0.8255], ["O", 0.1588, 0.178, 0.8415], ["Hf", 0.8629, 0.7647, 0.7489], ["O", 0.5767, 0.6108, 0.7666], ["O", 0.1284, 0.2953, 0.6611], ["O", 0.296, 0.3873, 0.8932], ["Hf", 0.2499, 0.9415, 0.7485], ["O", 0.3611, 0.0501, 0.7096], ["Hf", 0.3442, 0.586, 0.882], ["La", 0.151, 0.1052, 0.6874], ["O", 0.0489, 0.5186, 0.9576], ["O", 0.0387, 0.8683, 0.7262], ["Hf", 0.6189, 0.6017, 0.6845], ["O", 0.5551, 0.4066, 0.7049], ["O", 0.727, 0.2964, 0.8395], ["O", 0.1873, 0.8556, 0.6616], ["O", 0.4925, 0.0373, 0.6596], ["Hf", 0.6439, 0.1955, 0.9344], ["Hf", 0.0174, 0.0346, 0.87], ["Hf", 0.4829, 0.5514, 0.808], ["O", 0.031, 0.0043, 0.9587], ["Hf", 0.7737, 0.9495, 0.6854], ["O", 0.1429, 0.789, 0.781], ["Hf", 0.5385, 0.7638, 0.7443], ["La", 0.0133, 0.3101, 0.9261], ["N", 0.7689, 0.3701, 0.7773], ["O", 0.4878, 0.3043, 0.7594], ["O", 0.2152, 0.8435, 0.842], ["O", 0.3946, 0.1321, 0.8594], ["O", 0.7951, 0.6328, 0.6621], ["O", 0.4123, 0.0094, 0.7776]]}, "definitions": "The barrier for holes is the channel's valence edge less the insulator's, and that for electrons is the insulator's conduction edge less the channel's. By our own rule, the glass's valence edge passes over one filled level for every 20 anions, which in oxides usually puts it 0.2 to 0.7 eV under the highest, and with nitrogen can put it further. Its conduction edge passes over up to as many empty levels that are spread over fewer than ten atoms.", "run_times": ["r²SCAN and HSE06 on the channel's crystal (4 atoms): 11 s on 16 vCPUs (Intel Xeon).", "melt, quench and vibrations of the glass with PET-MAD, 6 runs (95 atoms): 2,082 to 2,188 s each on 4 vCPUs (AMD EPYC).", "r²SCAN relaxation of the glass in the DFT code, 6 runs (95 atoms): 188 to 1,425 s each on 16 vCPUs (AMD EPYC, Intel Xeon).", "levels of the glass in the DFT code, once with HSE06 and twice with dielectric-dependent PBE0, 6 runs (95 atoms): 432 to 1,003 s each on 16 vCPUs (AMD EPYC, Intel Xeon).", "melt and quench of the insulator on the channel with PET-MAD, 10 runs (277 atoms): 626 to 1,708 s each on 16 vCPUs (AMD EPYC, Intel Xeon).", "r²SCAN relaxation of the stack in the DFT code, 10 runs (367 atoms): 410 to 1,575 s each on 16 vCPUs (AMD EPYC, Intel Xeon)."]}